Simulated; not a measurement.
{"formula": "ZnS", "space_group": "F-43m", "property": "a dopant's or impurity's charge states, levels and formation energy", "of": {"defect": "interstitial Fe"}, "series": ["Guests between the atoms in ZnS (F-43m)", "Fe between the atoms in different crystals"], "results": {"r²SCAN": {"method": {"name": "r²SCAN supercell at one k-point, searched from several starting structures in PBEsol, corrected for its size, and set against HSE06's band edges, with the energies of the states that are stable or nearly so from a larger supercell of 128 atoms", "program": "VASP 6.6.1 for the supercells and the alignment of the band edges, and our DFT code for the host's permittivities, gap in HSE06 and competing phases, with our own scripts for the search, the relaxations and the size correction", "known_error": "As it's run here, against 10 measured levels of interstitials (all in Si or Ge), this method was 0.08 eV off on average, or 7% of the gap (18% at worst), where guessing mid-gap is 27% off. Any that it didn't find in the gap (2) count as at its edge. That passed our mark. The tests of the method as it's run here weren't blind: the calculation, and our rules for which values count, were refined after results on those cases had been seen, though nothing was fitted to them. Formation energies were checked only for 8 interstitial 3d metals in Si, and were 0.43 eV (16%) from measured ones on average, and mostly too low.", "formation_energies": "They are VASP's, all lowered by 0.02 eV, which is our DFT code's difference from it on single points at a charge of +1, each with its own elements. That is because VASP's PAW files here are lighter."}, "values": {"host_band_gap_in_HSE06_eV": 3.38, "stable_charges": [3, 2, 1, 0], "transition_levels": [{"charges": "+3/+2", "above_valence_band_eV": 0.17, "below_conduction_band_eV": 3.21}, {"charges": "+2/+1", "above_valence_band_eV": 1.3, "below_conduction_band_eV": 2.07}, {"charges": "+1/0", "above_valence_band_eV": 2.73, "below_conduction_band_eV": 0.64}], "formation_energy_with_fermi_level_at_valence_band_top_eV": {"+3": -0.64, "+2": -0.47, "+1": 0.84, "0": 3.57, "-1": 7.16}, "formation_energy_with_fermi_level_in_mid_gap_eV": 2.52, "growth_for_these_energies": {"favours_the_defect": "most", "chemical_potentials_from_elements_at_0_K_eV": {"Fe": 0.0}, "in_equilibrium_with": ["elemental Fe"]}, "unpaired_electrons": {"+3": 5, "+2": 4, "+1": 3, "0": 2}}, "bader_charges": {"method": "Bader's partition of r²SCAN's density in our DFT code, on VASP's structures and spins, in units of e. They are usually much smaller than formal charges.", "by_the_cell's_charge": {"+3": {"guest": 1.2, "nearest_neighbours": [{"element": "S", "count": 4, "mean_charge": -0.93, "in_the_perfect_crystal": -0.97}]}, "+2": {"guest": 1.0, "nearest_neighbours": [{"element": "S", "count": 4, "mean_charge": -0.99, "in_the_perfect_crystal": -0.97}]}, "+1": {"guest": 0.67, "nearest_neighbours": [{"element": "Zn", "count": 3, "mean_charge": 0.94, "in_the_perfect_crystal": 0.97}, {"element": "S", "count": 4, "mean_charge": -1.01, "in_the_perfect_crystal": -0.97}]}, "0": {"guest": 0.4, "nearest_neighbours": [{"element": "Zn", "count": 3, "mean_charge": 0.88, "in_the_perfect_crystal": 0.97}, {"element": "S", "count": 3, "mean_charge": -1.01, "in_the_perfect_crystal": -0.97}]}}}, "second_code": {"method": "Our DFT code repeated the stable states in r²SCAN as single points on VASP's structures and spins, with its own PAW files and its own energies of the elements. It then searched each for a lower electronic state, with the spin free and the atoms held. The structures, the band edges, any change in a larger supercell and any hydrogen-like estimate are taken from the first calculation, so those aren't checked.", "levels_above_valence_band": {"(+3/+2)": {"VASP_eV": 0.17, "dft_eV": 0.16, "difference_as_percent_of_the_gap": -0.1}, "(+2/+1)": {"VASP_eV": 1.3, "dft_eV": 1.33, "difference_as_percent_of_the_gap": 0.7}, "(+1/0)": {"VASP_eV": 2.73, "dft_eV": 2.74, "difference_as_percent_of_the_gap": 0.3}}, "formation_energy_from_the_elements_in_mid_gap": {"VASP_eV": 2.55, "dft_eV": 2.52, "difference_as_percent": -0.9}, "search_by_charge": {"+3": "It found no state more than 0.05 eV lower.", "+2": "It found no state more than 0.05 eV lower.", "+1": "It found no state more than 0.05 eV lower.", "0": "It found no state more than 0.05 eV lower."}}}, "HSE06": {"method": {"name": "HSE06 supercell at one k-point, with the atoms relaxed from where r²SCAN left them after a search in PBEsol, and also from where the other hybrid did, and corrected for its size, with r²SCAN's changes of energy in a larger supercell of 128 atoms", "program": "Our DFT code, after the semilocal runs in VASP 6.6.1, with our own scripts for the search, the relaxations and the size correction", "known_error": "As it's run here, against 9 measured levels of interstitials (all in Si or Ge), this method was 0.13 eV off on average, or 12% of the gap (28% at worst), where guessing mid-gap is 26% off. Any that it didn't find in the gap (2) count as at its edge. That missed our pass mark, since it lacked over a fifth of the levels. It gave no value for 1 more. The tests of the method as it's run here weren't blind: the calculation, and our rules for which values count, were refined after results on those cases had been seen, though nothing was fitted to them."}, "values": {"host_band_gap_eV": 3.38, "stable_charges": [2, 1, 0], "transition_levels": [{"charges": "+2/+1", "above_valence_band_eV": 1.48, "below_conduction_band_eV": 1.9}, {"charges": "+1/0", "above_valence_band_eV": 3.26, "below_conduction_band_eV": 0.11}], "capture_of_a_carrier": {"charge_before": 2, "captures": "electron", "zero_phonon_line_eV": 1.9, "relaxation_energy_eV": 0.38, "mean_phonon_energy_meV": 34, "huang_rhys_factor": 11.2, "classical_barrier_to_nonradiative_capture_eV": 1.52, "emission_peak_if_radiative_eV": 1.52, "emission_width_at_300_K_eV": 0.35}}}, "DD-RSH-CAM": {"method": {"name": "DD-RSH-CAM supercell at one k-point, with the atoms relaxed from where r²SCAN left them after a search in PBEsol, and also from where the other hybrid did, and corrected for its size, with r²SCAN's changes of energy in a larger supercell of 128 atoms", "program": "Our DFT code, after the semilocal runs in VASP 6.6.1, with our own scripts for the search, the relaxations and the size correction", "known_error": "As it's run here, against 9 measured levels of interstitials (all in Si or Ge), this method was 0.23 eV off on average, or 20% of the gap (54% at worst), and mostly too high, where guessing mid-gap is 26% off. Any that it didn't find in the gap (2) count as at its edge. That missed our pass mark, since it lacked over a fifth of the levels. It gave no value for 1 more. The tests of the method as it's run here weren't blind: the calculation, and our rules for which values count, were refined after results on those cases had been seen, though nothing was fitted to them."}, "values": {"host_band_gap_eV": 4.09, "stable_charges": [3, 2, 1, 0], "further_charges_may_be_stable": true, "transition_levels": [{"charges": "+3/+2", "above_valence_band_eV": 0.06, "below_conduction_band_eV": 4.04}, {"charges": "+2/+1", "above_valence_band_eV": 2.63, "below_conduction_band_eV": 1.46}, {"charges": "+1/0", "above_valence_band_eV": null, "below_conduction_band_eV": null}], "capture_of_a_carrier": {"charge_before": 1, "captures": "hole", "zero_phonon_line_eV": 2.63, "relaxation_energy_eV": 0.49, "mean_phonon_energy_meV": 34, "huang_rhys_factor": 14.4, "classical_barrier_to_nonradiative_capture_eV": 2.32, "emission_peak_if_radiative_eV": 2.14, "emission_width_at_300_K_eV": 0.4}}}}, "formation_energy_from_the_elements_in_mid_gap": {"about": "The guest comes from its element at 0 K, and any atom that it replaces returns to its own, so no compound limits their chemical potentials. The Fermi level is in the middle of HSE06's gap, and each method has its own lowest charge there. The elements have r²SCAN's structures and magnetic orders in each method, but for weak moments and moves worth under 0.05 eV, and any change that r²SCAN found in a larger supercell is added in each. Unless it's noted otherwise, the r²SCAN and rev-vdW-DF2 values are VASP's, shifted by our DFT code's difference from it on single points in r²SCAN. The HSE06 value comes from the same code and supercells as its levels, with no dispersion forces. The rev-vdW-DF2 value comes from single points in VASP on r²SCAN's structures and spins, at each charge within 0.5 eV of the lowest in r²SCAN. HSE06's and rev-vdW-DF2's formation energies haven't been checked against measurements. HSE06's value rests on elemental Fe, and a hybrid is poorly suited to a magnetic metal.", "r²SCAN": {"program": "VASP, shifted towards our DFT code", "charge": 1, "energy_eV": 2.52}, "HSE06": {"program": "our DFT code", "charge": 1, "energy_eV": 1.98, "by_charge_with_fermi_level_at_valence_band_top_eV": {"+2": -1.19, "+1": 0.29, "0": 3.55}}, "rev-vdW-DF2": {"program": "VASP, shifted towards our DFT code", "charge": 1, "energy_eV": 2.86}, "agreement": {"on_the_sign": "they agree", "spread_eV": 0.88, "spread_as_percent_of_the_mean_size": 36}}, "explaining_quantities": {"about": "These are for the first supercell, and the charges that came out stable, except those whose energy is only an estimate. Each functional relaxes from the last one's structure, and stops once it's predicted to gain under 8 meV more (16 in r²SCAN, after its first step), so distances may be a few hundredths of an Å off its own minimum, or still the last one's. One k-point can split bonds that should be equal, by as much as 6% for a soft centre in a narrow gap, and so a splitting of that size doesn't show a real distortion. A guest's move off its site may be false too. Orbitals are Kohn–Sham ones at the supercell's one k-point, which misses the band edges, and count from that functional's own valence-band top with no correction for the cell's charge, so they aren't transition levels. The nearest atoms needn't all be bonded.", "host_band_edges_on_r²SCAN's_structure_with_the_mean_potentials_aligned": {"r²SCAN": {"valence_band_top_eV": 0.0, "conduction_band_bottom_eV": 2.7}, "HSE06": {"valence_band_top_eV": -0.45, "conduction_band_bottom_eV": 2.92}}, "host_static_permittivity_in_r²SCAN_principal_values": [8.5, 8.5, 8.5], "r²SCAN": {"moments_and_shares": "within VASP's atomic spheres", "by_charge": {"+3": {"nearest_atoms_Å": {"S": [2.27, 2.28, 2.28, 2.28]}, "largest_move_of_a_host_atom_Å": 0.22, "the_cell's_moment_μB": 5, "moment_on_the_guest_μB": 3.58, "highest_filled_orbital": {"eV": -0.19, "percent_on_the_guest": 1}, "lowest_empty_orbital": {"eV": 0.63, "percent_on_the_guest": 82}}, "+2": {"nearest_atoms_Å": {"S": [2.32, 2.33, 2.34, 2.35], "Zn": [2.83, 2.85, 2.86, 2.86, 2.88, 2.88]}, "largest_move_of_a_host_atom_Å": 0.19, "the_cell's_moment_μB": 4, "moment_on_the_guest_μB": 3.28, "highest_filled_orbital": {"eV": 0.59, "percent_on_the_guest": 82}, "lowest_empty_orbital": {"eV": 1.32, "percent_on_the_guest": 86}}, "+1": {"nearest_atoms_Å": {"S": [2.33, 2.37, 2.38, 2.51], "Zn": [2.6, 2.63, 2.71]}, "largest_move_of_a_host_atom_Å": 0.14, "the_cell's_moment_μB": 3, "moment_on_the_guest_μB": 2.7, "highest_filled_orbital": {"eV": 1.43, "percent_on_the_guest": 84}, "lowest_empty_orbital": {"eV": 2.91, "percent_on_the_guest": 73}}, "0": {"nearest_atoms_Å": {"S": [2.23, 2.26, 2.39], "Zn": [2.41, 2.47, 2.49]}, "largest_move_of_a_host_atom_Å": 0.13, "the_cell's_moment_μB": 2, "moment_on_the_guest_μB": 2.1, "highest_filled_orbital": {"eV": 2.13, "percent_on_the_guest": 82}, "lowest_empty_orbital": {"eV": 3.59, "percent_on_the_guest": 4}}}}, "HSE06": {"moments_and_shares": "Hirshfeld's and Voronoi's, in our DFT code", "by_charge": {"+2": {"nearest_atoms_Å": {"S": [2.32, 2.32, 2.34, 2.35], "Zn": [2.85, 2.86, 2.87, 2.87, 2.88, 2.88]}, "largest_move_of_a_host_atom_Å": 0.19, "the_cell's_moment_μB": 4, "moment_on_the_guest_μB": 3.42, "highest_filled_orbital": {"eV": -0.18, "percent_on_the_guest": 1}, "lowest_empty_orbital": {"eV": 2.79, "percent_on_the_guest": 72}}, "+1": {"nearest_atoms_Å": {"S": [2.33, 2.35, 2.37, 2.49], "Zn": [2.63, 2.65, 2.72]}, "largest_move_of_a_host_atom_Å": 0.13, "the_cell's_moment_μB": 3, "moment_on_the_guest_μB": 2.72, "highest_filled_orbital": {"eV": 1.17, "percent_on_the_guest": 72}, "lowest_empty_orbital": {"eV": 4.09, "percent_on_the_guest": 17}}, "0": {"nearest_atoms_Å": {"S": [2.22, 2.26, 2.39], "Zn": [2.41, 2.48, 2.5]}, "largest_move_of_a_host_atom_Å": 0.14, "the_cell's_moment_μB": 2, "moment_on_the_guest_μB": 2.16, "highest_filled_orbital": {"eV": 2.32, "percent_on_the_guest": 65}, "lowest_empty_orbital": {"eV": 4.32, "percent_on_the_guest": 3}}}}, "DD-RSH-CAM": {"moments_and_shares": "Hirshfeld's and Voronoi's, in our DFT code", "by_charge": {"+3": {"nearest_atoms_Å": {"S": [2.27, 2.27, 2.28, 2.28]}, "largest_move_of_a_host_atom_Å": 0.25, "the_cell's_moment_μB": 5, "moment_on_the_guest_μB": 4.13, "highest_filled_orbital": {"eV": -0.26, "percent_on_the_guest": 0}, "lowest_empty_orbital": {"eV": 2.92, "percent_on_the_guest": 62}}, "+2": {"nearest_atoms_Å": {"S": [2.34, 2.35, 2.36, 2.36], "Zn": [2.86, 2.87, 2.88, 2.88, 2.89, 2.89]}, "largest_move_of_a_host_atom_Å": 0.2, "the_cell's_moment_μB": 4, "moment_on_the_guest_μB": 3.63, "highest_filled_orbital": {"eV": -0.21, "percent_on_the_guest": 0}, "lowest_empty_orbital": {"eV": 4.53, "percent_on_the_guest": 44}}, "+1": {"nearest_atoms_Å": {"S": [2.38, 2.39, 2.4, 2.4], "Zn": [2.76, 2.76, 2.76, 2.83, 2.83, 2.85]}, "largest_move_of_a_host_atom_Å": 0.11, "the_cell's_moment_μB": 3, "moment_on_the_guest_μB": 2.84, "highest_filled_orbital": {"eV": 1.2, "percent_on_the_guest": 72}, "lowest_empty_orbital": {"eV": 4.91, "percent_on_the_guest": 6}}}}}, "structure": {"host": {"relaxed_in": "r²SCAN", "relaxed_by": "our DFT code", "cell": {"a": 5.39}, "sites": [["Zn", "4a", 0, 0, 0], ["S", "4c", 0.25, 0.25, 0.25]], "starting_structure": "a measured one from the Crystallography Open Database"}, "defect_in_r²SCAN": {"supercell_vectors_Å": [[-8.085, 0.0, 8.085], [0.0, 8.085, 8.085], [-8.085, 8.085, 0.0]], "the_16_nearest_atoms_from_the_guest_by_charge_Å": {"+3": [["S", 1.31, -1.32, 1.31], ["S", -1.31, -1.32, -1.31], ["S", -1.32, 1.31, 1.32], ["S", 1.31, 1.32, -1.32], ["Zn", 0.0, -2.91, -0.01], ["Zn", -0.01, 0.02, 2.91], ["Zn", -2.91, 0.01, 0.01], ["Zn", 2.91, 0.02, -0.02], ["Zn", 0.01, 0.01, -2.91], ["Zn", 0.0, 2.92, 0.0], ["S", -1.38, 4.05, -1.38], ["S", -4.06, 1.37, -1.37], ["S", 1.38, 4.06, 1.38], ["S", -1.37, 1.37, -4.06], ["S", 4.06, 1.37, 1.37], ["S", -1.37, -1.37, 4.06]], "+2": [["S", -1.36, 1.33, 1.32], ["S", 1.36, 1.32, -1.34], ["S", 1.36, -1.37, 1.33], ["S", -1.36, -1.36, -1.35], ["Zn", 0.0, 0.0, 2.83], ["Zn", 0.01, 2.85, -0.02], ["Zn", 0.0, -0.01, -2.86], ["Zn", 0.0, -2.86, -0.02], ["Zn", 2.88, -0.01, -0.01], ["Zn", -2.88, -0.01, -0.02], ["S", 1.37, 4.04, 1.36], ["S", 1.37, 1.35, 4.04], ["S", -1.36, -1.38, 4.04], ["S", -1.37, 4.04, -1.39], ["S", -1.36, 1.34, -4.07], ["S", -4.06, -1.39, 1.36]], "+1": [["S", 1.18, -1.23, 1.58], ["S", 1.18, 1.57, -1.31], ["S", -1.6, -1.21, -1.27], ["S", -1.48, 1.45, 1.42], ["Zn", 2.59, 0.18, 0.11], ["Zn", -0.2, -2.62, 0.12], ["Zn", -0.21, 0.18, -2.7], ["Zn", -0.17, 2.94, 0.08], ["Zn", -0.18, 0.14, 2.94], ["Zn", -2.99, 0.15, 0.1], ["S", 3.84, -1.21, -1.23], ["S", 1.16, -3.89, -1.23], ["S", 1.15, -1.2, -3.94], ["S", 3.86, 1.51, 1.47], ["Zn", 2.5, -2.53, -2.59], ["S", -1.56, -3.89, 1.47]], "0": [["S", 1.01, -0.9, 1.78], ["S", -1.8, -0.89, -1.03], ["S", 1.0, 1.9, -1.04], ["Zn", -0.31, -2.38, 0.27], ["Zn", 2.42, 0.43, 0.24], ["Zn", -0.28, 0.42, -2.44], ["S", -1.71, 1.84, 1.66], ["Zn", -0.38, 0.48, 3.02], ["Zn", -3.08, 0.48, 0.33], ["Zn", -0.36, 3.22, 0.31], ["S", 1.04, -3.65, -1.08], ["S", 3.74, -0.93, -1.08], ["S", 1.03, -0.92, -3.77], ["Zn", 2.36, -2.25, -2.4], ["S", -1.69, -3.62, 1.65], ["S", 3.7, 1.78, 1.64]]}}}, "notes": {"on all the methods": ["Charges from +4 to −2 were calculated, in a supercell of 54 atoms whose images lie 11.4 Å apart. There, at one mean-value k-point, away from Γ, VASP relaxed 179 defect structures with PBEsol, and then, with r²SCAN, the best at each charge that the defect held. A relaxation stops, often at its first step in the second functional, once it is predicted to gain under 4 meV more in the first or 8 meV in the second (16 after its first step), and that gain is counted. One that runs out of steps may have up to 50 meV left. The size correction (after Kumagai and Oba) uses a static permittivity of 8.5. Of the structures in PBEsol, 120 began from random places, at charges of +3, +2, +1, 0 and −1. An earlier best structure at each such charge was also relaxed further in PBEsol, towards a tolerance of 0.2 meV. Where PBEsol left other forms near the best there, the lowest few were relaxed in r²SCAN too. Last, eight in PBEsol began from the best structure of a nearby charge. That stage, with its finds carried to nearby charges, lowered the first supercell's own state by 0.45 eV at +2. Since the first supercell's size can decide between close structures, two more of them, at charges of +1 and 0, were relaxed in r²SCAN in a larger one too. No clearly lower state came of that. Afterwards the best structure was relaxed again in r²SCAN with another net moment: 3 μB at −1. Such starting structures were picked by the spins that a hybrid or a second code had found in a first pass, by close d orbitals, or by the next charge's new spin. That gave a lower state, in the first supercell by 0.11 eV at −1 (from 1 to 3 μB).", "Only its likeliest places and some random ones were calculated, so a lower one may have been missed.", "A guest that takes a host atom's site, and leaves that atom between the others, can count as this defect too, but the search often misses such forms. The values aren't compared with those of the two as separate defects, which may cost less.", "Only the nearest neighbours are listed, so longer bonds may be left out.", "Every value leaves out spin–orbit coupling, which in r²SCAN narrows the host's gap by 0.02 eV (1%).", "The host was relaxed with its symmetry kept. On a coarser k-mesh that both codes took, VASP's gap with the supercell's PAW files differs from our DFT code's in HSE06 by −0.023 eV (−0.7%), and in DD-RSH-CAM by −0.018 eV (−0.4%).", "DD-RSH-CAM's share of exact exchange comes from the electronic permittivity in r²SCAN, and wasn't made self-consistent. Fitted to the screening in the random-phase approximation on r²SCAN's bands, its inverse range is 1.30 Å⁻¹.", "The search can still miss a lower structure. In 91 settled defects of a random sample, twelve further random starting structures at each charge that they held lowered the least energy at some Fermi level by over 0.1 eV in 11, in r²SCAN's first supercell. The median of those falls was 0.4 eV (17% of the gap), and the largest 1.9 eV. Counting unstable charges too, 27 of 424 states fell by over 0.1 eV. This record's search had one more round than was tested there, and how often that still misses a structure wasn't measured.", "At a charge of +2, the search's last stage replaced its earlier state, for a gain of under 0.5 eV. That earlier state could still be the lower in a larger supercell or a hybrid.", "To scale any error here, 0.1 eV is 3% of this crystal's gap in HSE06. The tests and other runs of ours that the methods' notes cite mostly used earlier builds of the programs."], "on r²SCAN": ["Aligned by the mean electrostatic potential, HSE06's valence-band top lies 0.45 eV below r²SCAN's, and its conduction-band bottom 0.22 eV above r²SCAN's, whose gap is 2.70 eV with the supercell's settings. Unless it is said below, a deep level stays put while those edges move, so its depth changes by that edge's shift.", "With r²SCAN, VASP also relaxed the states that are stable or nearly so in a larger supercell, of 128 atoms whose images lie 15.2 Å apart, and corrected them likewise. That changed their energies by −0.13 eV at +3, −0.03 eV at +2, +0.01 eV at +1, +0.02 eV at 0 and −0.02 eV at −1. The results include those changes, while the structures and the relaxation that follows a capture are the first cell's. Any other charge takes the change of the nearest one that was repeated. Counting from the valence-band top, the first cell alone gave (+3/+2) at 0.06 eV; (+2/+1) at 1.27 eV; (+1/0) at 2.72 eV. A still larger cell might move (+3/+2) by up to as much again, either way.", "No negative state was found to be stable in the gap (though the crossing (0/−1) lies only 0.21 eV inside the conduction band).", "At a charge of +2, with four unpaired electrons and 89% of the atoms' spin on one Fe, it has 4 S at 2.32 to 2.35 Å. At a charge of +1, with three unpaired electrons and 96% of the atoms' spin on one Fe, it has 4 S at 2.33 to 2.51 Å and 3 Zn at 2.60 to 2.71 Å. At a charge of +3, with five unpaired electrons and 80% of the atoms' spin on one Fe, it has 4 S at 2.28 Å. At a charge of 0, with two unpaired electrons and 94% of the atoms' spin on one Fe, it has 3 S at 2.23 to 2.39 Å and 3 Zn at 2.41 to 2.49 Å.", "Of that relaxation, 0.12 eV is the correction for the cell's size, mostly for the ions' polarisation beyond it. The motion and its forces are only those within the cell. By the forces that set off that motion, the phonons' mean energy is 25 meV, and so the Huang–Rhys factor is 17. That makes the band 0.25 eV wide at half its height in the cold, and 0.37 eV at 300 K. The two states' parabolas cross 1.5 eV up, which is the classical barrier to capture without light. Any error in HSE06's gap passes into these energies. Stiff modes rule the phonons' mean energy, so the Huang–Rhys factor is a lower bound. This isn't the light of a transition within Fe's own d or f shells, which wasn't calculated. In our tests of an earlier version of this method in GaN, emission peaks were 0.15 to 0.9 eV too low, or 4 to 26% of its gap.", "Where Fe has a partly filled d or f shell, its levels are less sure, since r²SCAN misplaces such a shell. That near the valence-band top, and at so high a charge, (+3/+2) may not lie in the gap at all, given the error of the correction for the cell's size.", "With the Fermi level at the valence-band top, the formation energy is 11.33 eV at a charge of −2. By these runs that charge is never stable, and in a larger cell the defect may not keep it.", "No formation energy is given at a charge of +4, where the spin that lay lowest in PBEsol had some of its charge in a band, so that the one that was kept may be an excited state.", "With the Fermi level less than 0.23 eV above the valence-band top its energy is below zero, so it would form until it had pushed the Fermi level back.", "The size correction reaches 2.2 eV in the first supercell, so the energy at a charge of +3 is less sure. The level (+3/+2) lies inside r²SCAN's own valence band, and would leave the gap if it moved with that edge to HSE06's. HSE06 often makes so wide a gap too narrow, by a few tenths of an eV or, in the widest, by over 2 eV, so levels may lie further from one edge or both than is given, and one just inside the true gap may be missed. The edges' error also passes into the formation energies of charged states, and of those with a shallow or localised carrier.", "The chemical potentials rest on energies at 0 K in r²SCAN, by our DFT code, of the elements, the host and any competing phases, each relaxed within its symmetry and searched for lower magnetic states in small cells. Those phases were picked from lists of known and predicted crystals by earlier calculations and learned potentials' estimates, so one may have been missed. Unmeasured cells that seem to be only the host with a little of the guest weren't counted."], "on HSE06": ["Our DFT code then relaxed the perfect cell and eleven of the defect's structures in HSE06, on the same lattice. The perfect cell's atoms hardly moved. The valence-band top is the perfect cell's highest level, moved by HSE06's step from its k-point to the true top, and the gap of 3.4 eV is HSE06's by our DFT code.", "At each structure's end our DFT code searched for a lower electronic state, with the net spin free. The atoms were held in that search, so it can miss a state that is lower only once they have moved. At a charge of +4 it found a state 1.27 eV lower, with a net moment of 4.0 μB, which isn't counted, since a carrier is in a band or a wide orbital there, which gains too much by exchange with itself in so small a cell.", "At a charge of +1 the defect was also relaxed from the structure and spin that it has in DD-RSH-CAM, which gave no clearly lower state that it holds tightly. At a charge of 0 the defect was also relaxed from the structure and spin that it has in DD-RSH-CAM, which gave no clearly lower state that it holds tightly.", "With r²SCAN, VASP also relaxed the states that are stable or nearly so in a larger supercell, of 128 atoms whose images lie 15.2 Å apart, and corrected them likewise. That changed their energies by −0.13 eV at +3, −0.03 eV at +2, +0.01 eV at +1, +0.02 eV at 0 and −0.02 eV at −1. HSE06 wasn't run in that cell, and its energies at those charges are given the same changes. A still larger cell might move a level by up to as much again, either way. Any other charge takes the change of the nearest one that was repeated.", "As the Fermi level rises through the gap, the defect's charge goes from +2 to +1, then 0. (+2/+1) lies 1.48 eV above the valence-band top and 1.90 eV below the conduction-band bottom. (+1/0) lies 3.26 eV above the valence-band top and 0.11 eV below the conduction-band bottom. No negative state was found to be stable in the gap (though the crossing (0/−1) lies only 0.19 eV inside the conduction band).", "Counting from the valence-band top, the study from r²SCAN's energies, in the same gap, has (+3/+2) at 0.17 eV; (+2/+1) at 1.30 eV; (+1/0) at 2.73 eV.", "At a charge of +2, with four unpaired electrons and 86% of the atoms' spin on one Fe, it has 4 S at 2.32 to 2.35 Å. At a charge of +1, with three unpaired electrons and 91% of the atoms' spin on one Fe, it has 4 S at 2.33 to 2.49 Å and 3 Zn at 2.63 to 2.72 Å. At a charge of 0, with two unpaired electrons and 90% of the atoms' spin on one Fe, it has 3 S at 2.22 to 2.39 Å and 3 Zn at 2.41 to 2.50 Å.", "The defect's own relaxation in HSE06 gained 0.04 eV at +4, 0.01 eV at +3, 0.01 eV at +2, 0.02 eV at +1, 0.01 eV at 0, 0.03 eV at −1 and 0.01 eV at −2.", "At a charge of +2 the defect can capture an electron from the conduction-band bottom, which frees 1.90 eV. The atoms then move, by 2.4 amu^½ Å in mass-weighted distance, and give 0.38 eV to phonons, so the emission peaks at 1.52 eV. Of that relaxation, 0.12 eV is the correction for the cell's size, mostly for the ions' polarisation beyond it. The motion and its forces are only those within the cell. By the forces that set off that motion, the phonons' mean energy is 34 meV, and so the Huang–Rhys factor is 11. That makes the band 0.27 eV wide at half its height in the cold, and 0.35 eV at 300 K. The two states' parabolas cross 1.5 eV up, which is the classical barrier to capture without light. Any error in HSE06's gap passes into these energies. Stiff modes rule the phonons' mean energy, so the Huang–Rhys factor is a lower bound. This isn't the light of a transition within Fe's own d or f shells, which wasn't calculated. This hybrid's light, as it's calculated here, wasn't checked against measurement.", "Where Fe has a partly filled d or f shell, its levels are less sure, since its starting structures and spins come from semilocal functionals, and a hybrid too can misplace such a shell.", "HSE06 often makes so wide a gap too narrow, by a few tenths of an eV or, in the widest, by over 2 eV, so levels may lie further from one edge or both than is given, and one just inside the true gap may be missed."], "on DD-RSH-CAM": ["Our DFT code then relaxed the perfect cell and twelve of the defect's structures in DD-RSH-CAM, on the same lattice. The perfect cell's atoms hardly moved. The valence-band top is the perfect cell's highest level, moved by DD-RSH-CAM's step from its k-point to the true top, and the gap of 4.1 eV is DD-RSH-CAM's by our DFT code. DD-RSH-CAM's share of exact exchange falls from 100% at short range to 18% at long range, which is the inverse of the crystal's electronic permittivity, and is half way between at 0.4 Å.", "At each structure's end our DFT code searched for a lower electronic state, with the net spin free. The atoms were held in that search, so it can miss a state that is lower only once they have moved. At a charge of +4 it found a state 3.33 eV lower, with a net moment of 4.0 μB, which isn't counted, since a carrier is in a band or a wide orbital there, which gains too much by exchange with itself in so small a cell.", "At a charge of +1 the defect was also relaxed from the structure and spin that it has in HSE06, which gave no clearly lower state that it holds tightly. At a charge of 0 the defect was also relaxed from the structure and spin that it has in HSE06, which gave no clearly lower state that it holds tightly.", "With r²SCAN, VASP also relaxed the states that are stable or nearly so in a larger supercell, of 128 atoms whose images lie 15.2 Å apart, and corrected them likewise. That changed their energies by −0.13 eV at +3, −0.03 eV at +2, +0.01 eV at +1, +0.02 eV at 0 and −0.02 eV at −1. DD-RSH-CAM wasn't run in that cell, and its energies at those charges are given the same changes. A still larger cell might move a level by up to as much again, either way. Any other charge takes the change of the nearest one that was repeated.", "As the Fermi level rises through the gap, the defect's charge goes from +3 to +2, then +1, then 0. (+3/+2) lies 0.06 eV above the valence-band top and 4.04 eV below the conduction-band bottom. (+2/+1) lies 2.63 eV above the valence-band top and 1.46 eV below the conduction-band bottom. (+1/0) isn't settled: at a charge of 0, a further electron may well be held like the one before it, but this method can't show by how much. Whatever that state's energy, the charges +1 and −1 cross 4.09 eV above the valence-band top and 0.00 eV below the conduction-band bottom, so the donor level is at least that deep. It isn't known whether the defect can turn negative.", "Counting from the valence-band top, the study from r²SCAN's energies, in HSE06's gap of 3.4 eV, has (+3/+2) at 0.17 eV; (+2/+1) at 1.30 eV; (+1/0) at 2.73 eV.", "At a charge of +2, with four unpaired electrons and 91% of the atoms' spin on one Fe, it has 4 S at 2.35 Å. At a charge of +3, with five unpaired electrons and 83% of the atoms' spin on one Fe, it has 4 S at 2.27 Å. At a charge of +1, with three unpaired electrons and 95% of the atoms' spin on one Fe, it has 4 S at 2.39 Å and 6 Zn at 2.76 to 2.85 Å.", "The defect's own relaxation in DD-RSH-CAM gained 0.09 eV at +4, 0.02 eV at +3, 0.02 eV at +2, 0.06 eV at +1, 0.23 eV at 0, 0.11 eV at −1 and 0.13 eV at −2.", "At a charge of +1 the defect can capture a hole from the valence-band top, which frees 2.63 eV. The atoms then move, by 2.2 amu^½ Å in mass-weighted distance, and give 0.49 eV to phonons, so the emission peaks at 2.14 eV. Of that relaxation, 0.17 eV is the correction for the cell's size, mostly for the ions' polarisation beyond it. The motion and its forces are only those within the cell. By the forces that set off that motion, the phonons' mean energy is 34 meV, and so the Huang–Rhys factor is 14. That makes the band 0.31 eV wide at half its height in the cold, and 0.40 eV at 300 K. The two states' parabolas cross 2.3 eV up, which is the classical barrier to capture without light. Any error in DD-RSH-CAM's gap passes into these energies. Stiff modes rule the phonons' mean energy, so the Huang–Rhys factor is a lower bound. This isn't the light of a transition within Fe's own d or f shells, which wasn't calculated. This hybrid's light, as it's calculated here, wasn't checked against measurement.", "Where Fe has a partly filled d or f shell, its levels are less sure, since its starting structures and spins come from semilocal functionals, and a hybrid too can misplace such a shell. That near the valence-band top, and at so high a charge, (+3/+2) may not lie in the gap at all, given the error of the correction for the cell's size.", "These further numbers aren't settled. By DD-RSH-CAM's own states, at +4, +3, +2, +1, 0, −1 and −2, (+1/0) lies 0.09 eV inside the conduction band."]}, "run_times": ["HSE06 single point, with a search for lower states, in our DFT code, 2 runs (54 to 55 atoms): 205 to 1,012 s each on 8 vCPUs (AMD EPYC, Intel Xeon).", "HSE06 relaxation, with a search for lower states, in our DFT code, 13 runs (54 to 55 atoms): 66 to 3,034 s each on 8 vCPUs (AMD EPYC, Intel Xeon).", "HSE06 band edges of the host in our DFT code (2 atoms): 11 s on 16 vCPUs (Intel Xeon).", "DD-RSH-CAM single point, with a search for lower states, in our DFT code, 2 runs (54 to 55 atoms): 229 to 1,409 s each on 8 vCPUs (AMD EPYC).", "DD-RSH-CAM relaxation, with a search for lower states, in our DFT code, 14 runs (54 to 55 atoms): 110 to 5,278 s each on 8 vCPUs (AMD EPYC, Intel Xeon).", "DD-RSH-CAM band edges of the host in our DFT code (2 atoms): 15 s on 16 vCPUs (Intel Xeon).", "HSE06 single point of a reference in our DFT code (1 atoms): 43 s on 8 vCPUs (AMD EPYC).", "r²SCAN single point, with a search for lower states, in our DFT code, 5 runs (54 to 55 atoms): 73 to 202 s each on 8 vCPUs (AMD EPYC, Intel Xeon).", "r²SCAN single point of a reference in our DFT code (1 atoms): 4 s on 8 vCPUs (AMD EPYC)."]}